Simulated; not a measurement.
{"formula": "PuTe", "space_group": "Pm-3m", "property": "Bader charges", "method": {"name": "r²SCAN+rVV10, with Bader's analysis of the density", "program": "our DFT code", "known_error": "In our tests on over 100 crystals, our DFT code's and VASP's mean charges of an element differed by 0.01 e in the median, and by about 0.3 e at most, in perchlorates, where our DFT code's match a calculation with all the electrons."}, "notes": ["A Bader charge is not an oxidation state: in a salt it's usually smaller, and in an alloy it also counts how the atoms share the space.", "Our own script averages the atoms' charges, and gives any maximum of the density on a bond between two like atoms of a non-metal or metalloid to those atoms.", "Electrons between the atoms, as in an electride, count as an atom's unless the density has a maximum there.", "The values leave out spin–orbit coupling.", "The remaining notes are on the crystal's structure and ground state.", "A real form can lie above another if it is made at high pressure or temperature. DFT can also misrank two forms, as r²SCAN puts rutile above anatase, and hcp Co above bcc.", "A partly filled 5f shell has several states in r²SCAN, and a calculation can end in one that is up to 0.1 eV per atom above the lowest, with another gap and another ranking of the magnetic orders. In our tests, r²SCAN's volumes for metals with moments on plutonium ran from 6% too small to 10% too large.", "The ground state's moments on plutonium are the spins alone, without the orbital moments that spin–orbit coupling brings. The real moments on plutonium, and their order, may be quite different, and in many such metals they vanish.", "DFT can miss strong correlation in the 5f bands of plutonium, so the real states at the Fermi level may be quite different.", "r²SCAN+rVV10 can give a metal moments that are too large, or that the real one lacks, and can choose the wrong order."], "structure": {"cell": {"a": 3.807}, "sites": [["Pu", "1a", 0, 0, 0], ["Te", "1b", 0.5, 0.5, 0.5]], "relaxed_in": "r²SCAN+rVV10", "starting_structure": "a calculated one from the Materials Project"}, "values": {"mean_charges_e": {"Pu": 1.13, "Te": -1.13}, "mean_basin_volumes_Å3": {"Pu": 23.6, "Te": 31.6}}, "ground_state": {"method": "r²SCAN+rVV10", "program": "our DFT code", "energy_above_hull_meV_per_atom": 29, "magnetic_order": "ferromagnetic"}, "notes_on_the_results": {"notes": ["The remaining notes are on the crystal's structure and ground state.", "The crystal lies 29 meV per atom above another structure of this formula, a measured one (COD 1537643) in space group Fm-3m."]}, "run_times": {"this_property": ["Our DFT code, r²SCAN+rVV10 single point with Bader charges (2 atoms, 6,912 k-points, spin-polarised): 45 s on 4 vCPUs (AMD EPYC)."]}}